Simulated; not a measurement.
{"step": "cyclo[C(CH2CH3)(Si)CHCHCHCH]* → (EtCp)* + Si*", "abbreviations": {"EtCp": "ethylcyclopentadienyl, C7H9"}, "face": "CoSi₂(111)", "about": "Part of a network of reactions for the thermal atomic layer deposition of CoSi2 on itself. The slab was cut from the crystal at rev-vdW-DF2's lattice (a = 5.349 Å), and is 10.7 Å thick, with its lowest 50% of atoms held and Si outermost. In rev-vdW-DF2 it had the lowest surface energy of 18 endings of 9 low-index faces that aren't polar, each in its smallest cell, at chemical potentials midway between those of the film's equilibria with its two neighbouring solids. In rev-vdW-DF2's tests of this slab with Cl, CO and an adatom, a finer k-mesh than the energies' moved an energy of adsorption by up to 0.02 eV (1.6%), a wider cell (where the site was the same) by 0.01 eV (1.2%), and more held layers by 0.09 eV (7.5%), where the percentages are of those energies' mean size.", "method": "Plane-wave PAW DFT in our DFT code. rev-vdW-DF2 made the structures and vibrations, from starts that learned potentials proposed, and r²SCAN+rVV10, optB88-vdW and RPBE are single points on those structures. optB88-vdW is close kin to rev-vdW-DF2, so their agreement shows little, and RPBE has no dispersion, so it binds large fragments too weakly. A star marks what is adsorbed. Each fragment is alone in its cell on a clean face, where a film that grows is crowded and rough. Energies are electronic, with no zero-point energy unless they say so. The slab is Co36Si72, with its lowest 54 atoms held, in a cell of 1.12 nm² by 30 Å, with a dipole correction. Its k-mesh is 2×2 shifted for structures and 3×3 shifted for energies, which are extrapolated from a Gaussian smearing of 0.2 eV. Each energy had a search for lower electronic states. rev-vdW-DF2's also tested for a magnet, and the other methods have spin only where it found one. Wavenumbers are with the slab held still, so by the reduced mass the stretch of a bond to one of its atoms is too low, by up to about half where that atom is much the lighter. Reactants and products are each at their lowest found, and apart, from runs that aren't among those timed here. Atoms count as bonded within 1.22 times the sum of their covalent radii plus 0.1 Å, and hollows of different stacking aren't told apart.", "search": "The learned potential PET-MAD began 18 scans and 40 guesses with the bonds half made, and refined the lowest, which it also tried at 24 other places. Another learned potential climbed from 32 copies of the lowest tops. DFT tried 3 of the lowest paths, and a lower one may exist. Moves between sites and conformers are taken to be faster than the step. One calculator jumped between all these structures, which is the likely cause of any warning on its trajectory's energy.", "known_errors": ["Against 15 barriers of small molecules on Ru, Rh, Ir and NiAl, derived from measurements (three are those of functionals that match molecular beams, one of them RPBE), the mean absolute error was 0.41 eV (46% of the mean size) in rev-vdW-DF2, 0.50 (55%) in r²SCAN+rVV10, 0.35 (39%) in optB88-vdW and 0.16 (18%) in RPBE. On average rev-vdW-DF2 put the 7 from the gas 0.56 eV (77%) too low, the 5 splittings on the surface 0.29 eV (31%) too low and the 3 recombinations 0.28 eV (22%) too high. In rev-vdW-DF2, 29 differences between them of over 0.2 eV (0.87 on average) were 58% off, and 86% had the right sign. So rev-vdW-DF2 missed our pass mark (0.2 eV and 25%, with differences under 50% off and 85% right in sign). RPBE met it. Trends between faces are barely tested. No measured case had a halogen, a precursor or a large ligand, or was on Mo or a silicide.", "A random 162 steps were searched again on PET-MAD alone, about three times as hard and from another seed. In rev-vdW-DF2 its top was over 0.1 eV lower (about 14% of a typical barrier) in 24, and that much higher in 11. Only 10 of the lower ones were converged saddles that lead to the products, and those were at most 0.5 eV lower.", "As a test of the program alone, VASP made r²SCAN+rVV10 single points on the same structures for 1099 steps of smaller fragments without spin. Its barriers differed from our DFT code's by a mean 0.004 eV (0.6% of their mean size), and by at most 0.03."], "outcome": "The top is a saddle that was converged on DFT's forces, with a negative curvature along its mode. DFT relaxations from its two sides gave the structures before and after it. Those could stop at 0.05 eV/Å, so either may be a shelf and no true minimum.", "top_above_the_reactants_eV": {"r²SCAN+rVV10": 0.89, "RPBE": 0.97}, "reaction_energy_eV": {"rev-vdW-DF2": 0.03, "r²SCAN+rVV10": 0.0, "optB88-vdW": 0.13, "RPBE": 0.47, "range": "0.47 eV, 298% of their mean size (0.13 eV without RPBE)", "signs": "too near zero to tell"}, "rates": {"about": "By transition-state theory, at kT/h over the highest in free energy of the top and the two sides, with no tunnelling, diffusion or count of equivalent paths. Where two fragments meet, a constant is per site, and is to be multiplied by both coverages. The adsorbate's atoms vibrate harmonically on a rigid slab, with imaginary modes and those under 50 cm⁻¹ raised to that, which understates the entropy of what is loosely bound.", "°C": [200, 300, 400], "forward": {"rev-vdW-DF2_zero_point_change_to_the_top_eV": -0.05, "rev-vdW-DF2_prefactor_over_the_top_at_300_°C_per_s": "3.4e+12", "log10_rate_constant_per_s": {"rev-vdW-DF2": [5.1, 6.5, 7.4], "r²SCAN+rVV10": [3.6, 5.2, 6.3], "optB88-vdW": [5.1, 6.5, 7.4], "RPBE": [2.7, 4.4, 5.7], "range": [2.4, 2.1, 1.7], "range_without_RPBE": [1.5, 1.3, 1.1]}}, "backward": {"rev-vdW-DF2_zero_point_change_to_the_top_eV": -0.01, "rev-vdW-DF2_prefactor_over_the_top_at_300_°C_per_s": "9.0e+12", "log10_rate_constant_per_s": {"rev-vdW-DF2": [5.4, 6.8, 7.7], "r²SCAN+rVV10": [3.5, 5.2, 6.4], "optB88-vdW": [6.4, 7.6, 8.4], "RPBE": [7.6, 8.6, 9.2], "range": [4.1, 3.4, 2.8], "range_without_RPBE": [2.9, 2.4, 2.0]}}}, "in_rev-vdW-DF2": {"apart": {"cyclo[C(CH2CH3)(Si)CHCHCHCH]*": "Si to 3 Co and 4 Si", "(EtCp)*": "C to 1 Si; C to 1 Co and 1 Si (×2)", "Si*": "Si to 3 Co and 4 Si"}, "along_the_path": {"before": {"eV_against_the_top_on_the_structures_mesh": -0.72, "parting_C8–Si9_Å": 1.99, "bonded": "Si to 3 Co and 4 Si"}, "top": {"eV_against_the_top_on_the_structures_mesh": 0.0, "parting_C8–Si9_Å": 2.43, "bonded": "Si to 3 Co and 4 Si; C to 1 Si"}, "after": {"eV_against_the_top_on_the_structures_mesh": -0.44, "parting_C8–Si9_Å": 3.54, "bonded": "Si to 3 Co and 4 Si; C to 1 Si"}}, "at_the_top": {"bonds_to_the_slab_Å": {"Si9–Si(s)": [2.44, 2.45, 2.59, 2.61], "Si9–Co(s)": [2.49, 2.67, 2.74], "C14–Si(s)": [2.36]}, "own_bonds_Å": {"C1–C5": 1.53, "C5–C8": 1.52, "C8–Si9": 2.43, "C8–C10": 1.47, "C10–C12": 1.37, "C12–C14": 1.46, "C8–C16": 1.42, "C14–C16": 1.43}, "bader_charge_e": 0.08, "bader_charges_e": {"C1": 0.03, "C5": 0.07, "C8": -0.14, "Si9": 0.33, "C10": -0.08, "C12": -0.04, "C14": -0.2, "C16": -0.06}, "work_function_eV": {"clean": 5.15, "with_it": 4.37}, "d_band_centre_of_the_bonded_atoms_when_clean_eV": -1.26, "largest_move_of_a_slab_atom_Å": 0.18, "wavenumbers_cm-1": "142i 43 67 85 104 118 151 183 194 235 238 255 276 399 535 568 624 709 736 759 782 832 867 886 964 996 1005 1041 1057 1059 1161 1211 1246 1289 1303 1337 1366 1399 1433 1446 1452 1467 2906 2941 2942 3004 3015 3056 3105 3127 3131", "structure_Å": "C1 0.00 0.00 3.69; H2 0.23 0.33 2.66; H3 0.51 0.69 4.38; H4 -1.08 0.12 3.84; C5 0.45 -1.44 3.93; H6 0.23 -1.71 4.98; H7 1.55 -1.51 3.83; C8 -0.22 -2.48 3.06; Si9 0.98 -2.15 0.97; C10 0.19 -3.89 3.03; H11 1.18 -4.25 3.32; C12 -0.87 -4.67 2.63; H13 -0.87 -5.75 2.51; C14 -2.00 -3.79 2.36; H15 -3.04 -4.11 2.52; C16 -1.58 -2.46 2.67; H17 -2.23 -1.59 2.67; Si(s) 1.23 -2.06 -1.61; Co(s) -0.60 -3.10 -0.69; Co(s) 3.01 -3.15 -0.59; Co(s) 1.16 0.03 -0.57; Si(s) 3.12 -0.96 0.05; Si(s) 1.16 -4.39 -0.01; Si(s) -0.86 -0.92 -0.05; Si(s) -2.53 -4.20 0.09"}}, "run_times": ["a search for a fragment's poses with the learned potential PET-MAD (125 atoms): 975 s on 16 vCPUs (AMD EPYC).", "a search for a step's saddles with the learned potential PET-MAD (125 atoms): 3,582 s on 16 vCPUs (AMD EPYC).", "rev-vdW-DF2 search for a saddle and its ends in our DFT code, with the learned potential PET-MAD choosing the steps, 2 runs (125 atoms): 199 to 1,135 s each on 16 vCPUs (AMD EPYC, Intel Xeon).", "rev-vdW-DF2 relaxation of a slab in our DFT code (108 atoms): 32 s on 16 vCPUs (AMD EPYC).", "rev-vdW-DF2 single point on a slab in our DFT code, with a search for lower electronic states, 3 runs (108 to 125 atoms): 27 to 435 s each on 16 vCPUs (AMD EPYC, Intel Xeon).", "r²SCAN+rVV10 single point on a slab in our DFT code, with a search for lower electronic states, 2 runs (108 to 125 atoms): 159 to 196 s each on 16 vCPUs (AMD EPYC).", "optB88-vdW single point on a slab in our DFT code, with a search for lower electronic states, 2 runs (108 to 125 atoms): 43 to 146 s each on 16 vCPUs (AMD EPYC, Intel Xeon).", "RPBE single point on a slab in our DFT code, with a search for lower electronic states, 2 runs (108 to 125 atoms): 38 to 67 s each on 16 vCPUs (AMD EPYC).", "searches for saddles and their ends with a learned potential, and not DFT (125 atoms): 27 s on one shared H100.", "rev-vdW-DF2 force constants of an adsorbate by finite differences in our DFT code, 3 runs (125 atoms): 526 to 598 s each on 16 vCPUs (AMD EPYC)."]}